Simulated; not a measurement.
{"formula": "CaMn3N3", "space_group": "P2_1/m", "property": "plasma frequency and Fermi velocity", "method": {"name": "r²SCAN", "program": "The DFT code and BoltzTraP2 26.3.1", "known_error": "In our tests on 28 metals, its plasma frequencies missed the measured ones by 13% in the median and were mostly too high, most of all in the magnets Fe and FeSn, at 1.7 and 2.6 times the measured."}, "notes": ["BoltzTraP2 interpolated the bands from 976 irreducible k-points. The sums over the Fermi surface are at 300 K, without spin–orbit coupling. The plasma frequency is Drude's, unscreened. All electrons are taken to have one mean free path λ, which isn't calculated. Correlations that make electrons heavier are left out.", "These are the figures of the magnetic order that is given, and can change much with that order.", "The remaining notes are on the crystal's structure and ground state.", "r²SCAN can give a metal moments that are too large, or that the real one lacks, and can choose the wrong order.", "r²SCAN's large moments on Mn made several metals' volumes over 5% too large in our tests."], "caution": "The crystal's structure or ground state is in some doubt; see the notes after the results.", "values": {"plasma_frequency_eV": 2.09, "rms_fermi_velocity_1e5_m_per_s": 2.73, "resistivity_times_mean_free_path_1e-16_ohm_m2": 31.5, "lowest_plasma_frequency_eV": 0.76, "highest_plasma_frequency_eV": 3.29, "resistivity_times_mean_free_path_along_best_axis_1e-16_ohm_m2": 12.8, "resistivity_times_mean_free_path_along_worst_axis_1e-16_ohm_m2": 217}, "structure": {"cell": {"a": 7.544, "b": 3.078, "c": 7.935, "beta": 118.48}, "sites": [["Ca", "2e", 0.1029, 0.25, 0.3735], ["Mn", "2e", 0.3195, 0.25, 0.8379], ["Mn", "2e", 0.507, 0.25, 0.3501], ["Mn", "2e", 0.8192, 0.25, 0.9341], ["N", "2e", 0.0867, 0.25, 0.8976], ["N", "2e", 0.6507, 0.25, 0.6527], ["N", "2e", 0.7608, 0.25, 0.3403]], "relaxed_in": "r²SCAN", "starting_structure": "a calculated one from the Alexandria database"}, "ground_state": {"method": "r²SCAN", "program": "dft", "energy_above_hull_meV_per_atom": 0, "magnetic_order": "antiferromagnetic"}, "notes_on_the_results": {"notes": ["The plasma frequency is 3.29 eV along b, 1.29 at 3° from a and 0.76 at 3° from the normal to the ab plane, with a root mean square of 2.09. On their own k-mesh, these sums have 0.26 states per eV and atom at the Fermi level.", "The resistivity times λ is 12.8 × 10⁻¹⁶ Ω m² along b, 79.3 at 2° from a and 217 at 2° from the normal to the ab plane, with a harmonic mean of 31.5.", "The remaining notes are on the crystal's structure and ground state.", "The crystal's relaxation moved far from the starting structure.", "Without a U, r²SCAN may turn an insulating nitride with moments into a metal: in our tests HSE06 opened a gap of over 0.3 eV in 12 of 40 such metals."]}, "run_times": {"this_property": ["r²SCAN single point with band energies, 6 runs (14 atoms, 572 k-points, spin-polarised): from 60 s (bands at 130 k-points) to 93 s (bands at 320 k-points) on 16 vCPUs (AMD EPYC), summing to 7.9 min.", "BoltzTraP2, band interpolation and Boltzmann transport, 3 runs (14 atoms, 10 bands): from 4 s (130 irreducible k-points) to 6 s (976 irreducible k-points) on 4 vCPUs, summing to 14 s.", "Together these used 2.1 vCPU-hours."]}}